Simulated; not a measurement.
{"formula": "CaNiGa", "space_group": "Pnma", "property": "Bader charges", "method": {"name": "r²SCAN, with Bader's analysis of the density", "program": "our DFT code", "known_error": "In our tests on over 100 crystals, our DFT code's and VASP's mean charges of an element differed by 0.01 e in the median, and by about 0.3 e at most, in perchlorates, where our DFT code's match a calculation with all the electrons."}, "notes": ["A Bader charge is not an oxidation state: in a salt it's usually smaller, and in an alloy it also counts how the atoms share the space.", "Our own script averages the atoms' charges, and gives any maximum of the density on a bond between two like atoms of a non-metal or metalloid to those atoms.", "Electrons between the atoms, as in an electride, count as an atom's unless the density has a maximum there."], "caution": "The crystal's structure or ground state is in some doubt; see the notes after the results.", "values": {"mean_charges_e": {"Ca": 1.32, "Ni": -0.81, "Ga": -0.51}, "mean_basin_volumes_Å3": {"Ca": 13.6, "Ni": 19.5, "Ga": 21.5}}, "structure": {"cell": {"a": 7.202, "b": 4.415, "c": 6.868}, "sites": [["Ca", "4c", 0.0157, 0.25, 0.1865], ["Ni", "4c", 0.3497, 0.25, 0.9242], ["Ga", "4c", 0.1863, 0.25, 0.6047]], "relaxed_in": "r²SCAN", "starting_structure": "a guess, made by putting other elements into another crystal's structure, and relaxing or resizing it with learned potentials"}, "ground_state": {"method": "r²SCAN", "program": "our DFT code", "energy_above_hull_meV_per_atom": 47, "magnetic_order": "none"}, "notes_on_the_results": {"notes": ["The remaining notes are on the crystal's structure and ground state.", "Another structure of this formula, one from Alexandria in space group P4/nmm, lies 20 meV per atom below the crystal."]}, "run_times": {"this_property": ["Our DFT code, r²SCAN single point with Bader charges (12 atoms, 400 k-points): 32 s on 4 vCPUs (AMD EPYC)."]}}